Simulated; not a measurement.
{"formula": "Na2Te", "space_group": "Fm-3m", "property": "the band gap in the modified Becke–Johnson potential, a semilocal stand-in for a hybrid", "method": {"name": "the mBJ potential, starting from the crystal as relaxed in r²SCAN+rVV10", "program": "VASP 6.6.1", "run_in": "mBJ", "in_general": "Tran and Blaha's potential (2009) is made for gaps. It is self-consistent on the ground state's structure and magnetic order, without spin–orbit coupling. In our tests against measured gaps, it erred by 0.2 eV without bias for 29 common s–p semiconductors, where r²SCAN was 0.55 too low. mBJ averaged 0.7 too low for wide-gap insulators, 0.4 for empty d shells and 1.3 for copper(I). Open d shells can be far off. VASP gives the potential and its levels, and our own scripts find the band edges.", "caveats": ["The authors of mBJ fitted its two parameters to the measured band gaps of 23 solids, and this crystal may have been among them."]}, "values": {"band_gap_in_mBJ_in_eV": 3.73, "excess_of_the_least_direct_gap_over_the_band_gap_in_mBJ_in_eV": 0}, "structure": {"cell": {"a": 7.239}, "sites": [["Na", "8c", 0.25, 0.25, 0.25], ["Te", "4a", 0, 0, 0]], "relaxed_in": "r²SCAN+rVV10", "starting_structure": "a measured one from the Crystallography Open Database"}, "notes_on_the_results": {"notes": ["Band gap in mBJ, by VASP, on the structure that r²SCAN+rVV10 gave: 3.73 eV, direct, at Γ.", "The potential's strength c, which follows from the cell's mean of |∇ρ|/ρ, is 1.25. Becke and Johnson's own potential has c = 1.", "Band gap in r²SCAN+rVV10 itself, by our DFT code in the ground state: 2.64 eV, direct, at Γ."]}, "run_times": {"this_calculation": ["VASP, mBJ ground state and band-edge search (3 atoms, 5×5×5 k-mesh): 37 s on 16 vCPUs (AMD EPYC)."]}}